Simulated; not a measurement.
{"formula": "V7S8", "space_group": "C2", "property": "electric field gradients and quadrupole couplings", "method": {"name": "r²SCAN", "program": "dft", "known_error": "In our tests on 74 crystals, none a known magnet or with a U, 83 quadrupole couplings lay typically 10% from the measured ones, but small ones can be far off, and in four salts with nearly degenerate d orbitals Fe's Mössbauer splittings were mostly 1.6 to 3 times too large."}, "notes": ["The gradients are for atoms at rest. Vzz is the tensor's principal value of largest size. A coupling is the size of eQVzz/h, for the isotope's tabulated quadrupole moment Q (Stone, IAEA, INDC(NDS)-0833, 2021). A site's number counts its element's sites in the structure's order.", "The gradients are those of the magnetic state, whose order, uneven filling of the orbitals or slight distortion can give a site a gradient or an asymmetry that the structure's symmetry forbids. Where it makes a site's atoms differ, the largest is given. An NQR line leaves out the hyperfine field of that order, which would split it.", "The remaining notes are on the crystal's structure and ground state.", "A non-collinear magnetic order, of which none was calculated, may be lower.", "Without a U, r²SCAN can turn an insulating sulfide or selenide with moments into a metal, as r²SCAN did GaV₄S₈ in our tests, though most such metals had no gap in HSE06 either.", "r²SCAN can give a metal moments that are too large, or that the real one lacks, and can choose the wrong order.", "r²SCAN's large moments on V made several metals' volumes over 5% too large in our tests."], "caution": "Some of these results are doubtful; see the notes after them.", "values": {"sites": {"V1": {"Vzz_1e21_V_per_m2": 1.59, "asymmetry": 0.01, "Vzz_axis": "towards a neighbouring S", "isotope": "51V", "quadrupole_coupling_size_MHz": 2.0, "highest_NQR_line_MHz": 0.429}, "V2": {"Vzz_1e21_V_per_m2": 3.37, "asymmetry": 0.78, "Vzz_axis": "along c", "isotope": "51V", "quadrupole_coupling_size_MHz": 4.24, "highest_NQR_line_MHz": 0.849}, "V3": {"Vzz_1e21_V_per_m2": 0.58, "asymmetry": 0.95, "Vzz_axis": "along b", "isotope": "51V", "quadrupole_coupling_size_MHz": 0.729, "highest_NQR_line_MHz": 0.141}, "V4": {"Vzz_1e21_V_per_m2": -1.19, "asymmetry": 0.34, "Vzz_axis": "at 46° to its shortest bond (to S)", "isotope": "51V", "quadrupole_coupling_size_MHz": 1.5, "highest_NQR_line_MHz": 0.317}, "V5": {"Vzz_1e21_V_per_m2": 2.6, "asymmetry": 0.98, "isotope": "51V", "quadrupole_coupling_size_MHz": 3.27, "highest_NQR_line_MHz": 0.629}, "S1": {"Vzz_1e21_V_per_m2": -2.23, "asymmetry": 0.13, "isotope": "33S", "quadrupole_coupling_size_MHz": 3.74, "highest_NQR_line_MHz": 1.87}, "S2": {"Vzz_1e21_V_per_m2": -3.11, "asymmetry": 0.14, "isotope": "33S", "quadrupole_coupling_size_MHz": 5.21, "highest_NQR_line_MHz": 2.62}, "S3": {"Vzz_1e21_V_per_m2": 0.68, "asymmetry": 0.4, "isotope": "33S", "quadrupole_coupling_size_MHz": 1.13, "highest_NQR_line_MHz": 0.582}, "S4": {"Vzz_1e21_V_per_m2": -2.61, "asymmetry": 0.14, "isotope": "33S", "quadrupole_coupling_size_MHz": 4.38, "highest_NQR_line_MHz": 2.2}}}, "structure": {"cell": {"a": 12.116, "b": 6.899, "c": 5.788, "beta": 90.14}, "sites": [["V", "2a", 0, 0, 0], ["V", "2a", 0, 0.4892, 0], ["V", "2b", 0, 0.9896, 0.5], ["V", "4c", 0.2464, 0.7619, 0.5017], ["V", "4c", 0.2498, 0.2622, 0.9974], ["S", "4c", 0.0829, 0.7454, 0.7588], ["S", "4c", 0.0841, 0.2491, 0.7467], ["S", "4c", 0.1648, 0.0123, 0.2518], ["S", "4c", 0.1646, 0.5093, 0.2461]], "relaxed_in": "r²SCAN", "starting_structure": "a calculated one from the Alexandria database"}, "ground_state": {"method": "r²SCAN", "program": "dft", "energy_above_hull_meV_per_atom": 23, "magnetic_order": "antiferromagnetic", "kind_of_order_is_decided_in_this_method": false}, "notes_on_the_results": {"notes": ["By Löwdin's projections, V1's d orbitals hold 3.82 electrons, and dxy + dx²−y² − (dxz + dyz)/2 − dz² is +0.06, with z along the axis of Vzz; V2's d orbitals hold 3.72 electrons, and dxy + dx²−y² − (dxz + dyz)/2 − dz² is +0.30, with z along the axis of Vzz; V5's d orbitals hold 3.82 electrons, and dxy + dx²−y² − (dxz + dyz)/2 − dz² is +0.10, with z along the axis of Vzz. These counts move charge from anions to cations, so they compare only between sites with like neighbours, and to about 0.03 electron. A positive imbalance makes Vzz more positive, but uneven p orbitals, which aren't counted, often outweigh it.", "At S1, S2, S3 and S4, a coarser mesh of k-points may change the gradient by up to a quarter, or by 0.04 × 10²¹ V/m² where it is small.", "Where the asymmetry is near 1, Vzz's sign and axis say little.", "The remaining notes are on the crystal's structure and ground state.", "The crystal's relaxation began in space group P-3m1 with 15 atoms in the primitive cell, and didn't keep that symmetry.", "Another structure of this formula, one from the Materials Project in space group C2/m, lies 9 meV per atom below the crystal.", "The magnetic order is undecided, since the lowest states are too close to rank with confidence.", "The ground state's Fermi level lies about 0.3 eV below a gap of about 0.8 eV, with 4 holes between them for every 30 atoms."]}, "run_times": {"this_property": ["r²SCAN single point with electric field gradients, 2 runs (30 atoms, spin-polarised): 3.9 min (108 k-points) and 8.8 min (210 k-points) on 16 vCPUs (Intel Xeon).", "r²SCAN single point (30 atoms, 216 k-points, spin-polarised): 4.4 min on 16 vCPUs (AMD EPYC).", "Together these used 4.6 vCPU-hours."]}}